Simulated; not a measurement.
{"series": "H that takes the H off one passivated site (at H107, a dangling bond on Ge, backed by three Ge) in a stack of HfO₂ on Ge(001), by that H", "what_changes": "that H", "about": "These values are gathered from the members' own records, and the series may have further members that aren't given here. A pair of members is compared in the methods that have both. The methods disagree on it if two put it in opposite orders, each by more than any stated margin, and it's otherwise too close to tell if one is within that margin. Signs are counted likewise. A percentage is null where the mean size is within the margin. Agreement between methods doesn't show that they're right.", "quantities": [{"quantity": "the barrier from the start, in eV", "methods_and_checks": ["Plane-wave PAW DFT, with waves that fade out about a cutoff of 510 eV and end at 561, the one k-point (¼, ¼, ¼) and 0.01 eV of Gaussian smearing. A learned potential proposed each route, and r²SCAN and HSE06 each relaxed its ends and its elastic band, unless a member's note says otherwise. The other hybrids are single points on HSE06's path, and the other functionals on r²SCAN's. Each member has its own lowest route, so the partner atoms can differ, as well as what the series changes. A route has a start and an end. Each is this route's own local minimum, with the reactants or the products side by side, and their lowest form can lie well under it. A site alone was relaxed once from the clean stack's structure, with no search for lower forms. Against 10 measured activation energies of H₂'s reaction with dangling bonds and of the H's loss, with zero-point terms, HSE06 was 0.35 eV off on average (16% of their size). That missed our marks, but beat predicting no change between like cases. The others' mean misses were: HISS 0.36 eV (17%), r²SCAN 0.39 eV (18%). At the Si and Ge of a channel, its barriers counted from H₂ in the gas were on average 0.33 eV too low (21%), and its energies to free an H atom 0.48 eV too high (18%). Some of the measured barriers count from H₂ dissolved in the oxide, which could move that first error by 0.1 eV (6%) either way. Those are all in Si, SiGe, SiC or SiO₂, and no other material's, passivant's or step's energy was checked. For HfO₂ on Ge(001), the HSE06 barrier for holes from Ge into amorphous HfO₂, as a mean over its interfaces, is 0.86 eV (32%) under the median of 6 laboratories' measurements, which span 0.6 eV. For HfO₂ on Ge(001), the HSE06 barrier for electrons from Ge into amorphous HfO₂, as a mean over its interfaces, is 1.05 eV (53%) over the median of 3 laboratories' measurements. "], "members": [{"member": "H in a bond of the channel, with the charge +1", "note": "The step is Ge–H + H in a bond of the channel → bare Ge + H₂, in a cell of charge +1. In HSE06 and r²SCAN the program warned that an end may lie above its minimum, which would make the barrier from it too low. In HSE06 and r²SCAN an atom over 5 Å away moves by over 0.4 Å between the ends, so the energies may include a change in the stack itself. In HSE06 the path from the start has to climb at least 2.54 eV out of a well past the top, which is more than its barrier. So no rate is given that way. In HSE06 the path passes a well of at least 2.54 eV, so it is more than one step, and only one of its tops was climbed. In HSE06 the path dips at least 2.54 eV under its end on that side of the top, so the barrier from that dip is higher. In r²SCAN the path from the start has to climb at least 2.29 eV out of a well past the top, which is more than its barrier. So no rate is given that way. In r²SCAN the path passes a well of at least 2.29 eV, so it is more than one step, and only one of its tops was climbed. In r²SCAN the path dips at least 2.08 eV under its end on that side of the top, so the barrier from that dip is higher. In r²SCAN another route's start, with the reactants placed otherwise, lies 0.92 eV under this one's, so the barrier from there is that much higher. The two paths differ in whether Hf119–O148 and Hf123–O178 change, so some of the functionals' spread may come from that.", "HSE06": 0.81, "HISS": 0.93, "r²SCAN": 0.91}, {"member": "H in a bond of the channel, with the charge −1", "note": "The step is Ge–H + H in a bond of the channel → bare Ge + H₂, in a cell of charge −1. In HSE06 and r²SCAN H217 starts on Ge2 alone, and not midway in a bond.", "HSE06": 0.81, "HISS": 1.01, "r²SCAN": 0.71}, {"member": "a proton on an anion", "note": "The step is Ge–H + H on an anion → bare Ge + H₂, in a cell of charge +1. In HSE06 and r²SCAN the end reacted as it relaxed, so it was relaxed again with Ge5–H216 and O121–H217 held apart, at about a learned potential's distance. It is no minimum, and energies that count from it depend on that distance. In HSE06 and r²SCAN the end's H₂ is stretched, so it is bound to the site and not free. In HSE06 and r²SCAN the program warned that the band's barrier is doubtful. In HSE06 and r²SCAN no point of the path is higher than its end, which stands for the top. The two paths differ in whether O103–Hf199 and O176–Hf199 change, so some of the functionals' spread may come from that.", "HSE06": 2.43, "HISS": 2.66, "r²SCAN": 2.24}], "agreement": {"margin": 0.05, "all methods": {"on_each_member's_sign": {"agree": 3, "disagree": 0}, "on_each_pair's_order": {"agree": 2, "disagree": 1}}, "HISS against HSE06": {"on_each_member's_sign": {"agree": 3, "disagree": 0}, "on_each_pair's_order": {"agree": 2, "disagree": 0, "too_close_to_tell": 1}, "mean_difference": 0.183, "mean_absolute_difference_as_percent_of_the_mean_size": 13.6, "mean_absolute_difference_in_changes_between_members_as_percent_of_their_mean_size": 6.8}, "r²SCAN against HSE06": {"on_each_member's_sign": {"agree": 3, "disagree": 0}, "on_each_pair's_order": {"agree": 2, "disagree": 0, "too_close_to_tell": 1}, "mean_difference": -0.0633, "mean_absolute_difference_as_percent_of_the_mean_size": 9.6, "mean_absolute_difference_in_changes_between_members_as_percent_of_their_mean_size": 17.9}}}, {"quantity": "the reverse barrier, in eV", "methods_and_checks": ["Plane-wave PAW DFT, with waves that fade out about a cutoff of 510 eV and end at 561, the one k-point (¼, ¼, ¼) and 0.01 eV of Gaussian smearing. A learned potential proposed each route, and r²SCAN and HSE06 each relaxed its ends and its elastic band, unless a member's note says otherwise. The other hybrids are single points on HSE06's path, and the other functionals on r²SCAN's. Each member has its own lowest route, so the partner atoms can differ, as well as what the series changes. A route has a start and an end. Each is this route's own local minimum, with the reactants or the products side by side, and their lowest form can lie well under it. A site alone was relaxed once from the clean stack's structure, with no search for lower forms. Against 10 measured activation energies of H₂'s reaction with dangling bonds and of the H's loss, with zero-point terms, HSE06 was 0.35 eV off on average (16% of their size). That missed our marks, but beat predicting no change between like cases. The others' mean misses were: HISS 0.36 eV (17%), r²SCAN 0.39 eV (18%). At the Si and Ge of a channel, its barriers counted from H₂ in the gas were on average 0.33 eV too low (21%), and its energies to free an H atom 0.48 eV too high (18%). Some of the measured barriers count from H₂ dissolved in the oxide, which could move that first error by 0.1 eV (6%) either way. Those are all in Si, SiGe, SiC or SiO₂, and no other material's, passivant's or step's energy was checked. For HfO₂ on Ge(001), the HSE06 barrier for holes from Ge into amorphous HfO₂, as a mean over its interfaces, is 0.86 eV (32%) under the median of 6 laboratories' measurements, which span 0.6 eV. For HfO₂ on Ge(001), the HSE06 barrier for electrons from Ge into amorphous HfO₂, as a mean over its interfaces, is 1.05 eV (53%) over the median of 3 laboratories' measurements. "], "members": [{"member": "H in a bond of the channel, with the charge −1", "note": "The step is Ge–H + H in a bond of the channel → bare Ge + H₂, in a cell of charge −1. In HSE06 and r²SCAN H217 starts on Ge2 alone, and not midway in a bond.", "HSE06": 1.59, "HISS": 1.73, "r²SCAN": 1.53}, {"member": "a proton on an anion", "note": "The step is Ge–H + H on an anion → bare Ge + H₂, in a cell of charge +1. In HSE06 and r²SCAN the end reacted as it relaxed, so it was relaxed again with Ge5–H216 and O121–H217 held apart, at about a learned potential's distance. It is no minimum, and energies that count from it depend on that distance. In HSE06 and r²SCAN the end's H₂ is stretched, so it is bound to the site and not free. In HSE06 and r²SCAN the program warned that the band's barrier is doubtful. In HSE06 and r²SCAN no point of the path is higher than its end, which stands for the top. The two paths differ in whether O103–Hf199 and O176–Hf199 change, so some of the functionals' spread may come from that.", "HSE06": 0.0, "HISS": 0.0, "r²SCAN": 0.0}], "agreement": {"margin": 0.05, "all methods": {"on_each_member's_sign": {"agree": 1, "disagree": 0, "too_close_to_tell": 1}, "on_each_pair's_order": {"agree": 1, "disagree": 0}}, "HISS against HSE06": {"on_each_member's_sign": {"agree": 1, "disagree": 0, "too_close_to_tell": 1}, "on_each_pair's_order": {"agree": 1, "disagree": 0}, "mean_difference": 0.07, "mean_absolute_difference_as_percent_of_the_mean_size": 8.8, "mean_absolute_difference_in_changes_between_members_as_percent_of_their_mean_size": 8.8}, "r²SCAN against HSE06": {"on_each_member's_sign": {"agree": 1, "disagree": 0, "too_close_to_tell": 1}, "on_each_pair's_order": {"agree": 1, "disagree": 0}, "mean_difference": -0.03, "mean_absolute_difference_as_percent_of_the_mean_size": 3.8, "mean_absolute_difference_in_changes_between_members_as_percent_of_their_mean_size": 3.8}}}, {"quantity": "the reaction energy, in eV", "methods_and_checks": ["Plane-wave PAW DFT, with waves that fade out about a cutoff of 510 eV and end at 561, the one k-point (¼, ¼, ¼) and 0.01 eV of Gaussian smearing. A learned potential proposed each route, and r²SCAN and HSE06 each relaxed its ends and its elastic band, unless a member's note says otherwise. The other hybrids are single points on HSE06's path, and the other functionals on r²SCAN's. Each member has its own lowest route, so the partner atoms can differ, as well as what the series changes. A route has a start and an end. Each is this route's own local minimum, with the reactants or the products side by side, and their lowest form can lie well under it. A site alone was relaxed once from the clean stack's structure, with no search for lower forms. Against 10 measured activation energies of H₂'s reaction with dangling bonds and of the H's loss, with zero-point terms, HSE06 was 0.35 eV off on average (16% of their size). That missed our marks, but beat predicting no change between like cases. The others' mean misses were: HISS 0.36 eV (17%), r²SCAN 0.39 eV (18%). At the Si and Ge of a channel, its barriers counted from H₂ in the gas were on average 0.33 eV too low (21%), and its energies to free an H atom 0.48 eV too high (18%). Some of the measured barriers count from H₂ dissolved in the oxide, which could move that first error by 0.1 eV (6%) either way. Those are all in Si, SiGe, SiC or SiO₂, and no other material's, passivant's or step's energy was checked. For HfO₂ on Ge(001), the HSE06 barrier for holes from Ge into amorphous HfO₂, as a mean over its interfaces, is 0.86 eV (32%) under the median of 6 laboratories' measurements, which span 0.6 eV. For HfO₂ on Ge(001), the HSE06 barrier for electrons from Ge into amorphous HfO₂, as a mean over its interfaces, is 1.05 eV (53%) over the median of 3 laboratories' measurements. "], "members": [{"member": "H in a bond of the channel, with the charge −1", "note": "The step is Ge–H + H in a bond of the channel → bare Ge + H₂, in a cell of charge −1. In HSE06 and r²SCAN H217 starts on Ge2 alone, and not midway in a bond.", "HSE06": -0.79, "HISS": -0.73, "r²SCAN": -0.82}, {"member": "a proton on an anion", "note": "The step is Ge–H + H on an anion → bare Ge + H₂, in a cell of charge +1. In HSE06 and r²SCAN the end reacted as it relaxed, so it was relaxed again with Ge5–H216 and O121–H217 held apart, at about a learned potential's distance. It is no minimum, and energies that count from it depend on that distance. In HSE06 and r²SCAN the end's H₂ is stretched, so it is bound to the site and not free. In HSE06 and r²SCAN the program warned that the band's barrier is doubtful. In HSE06 and r²SCAN no point of the path is higher than its end, which stands for the top. The two paths differ in whether O103–Hf199 and O176–Hf199 change, so some of the functionals' spread may come from that.", "HSE06": 2.43, "HISS": 2.66, "r²SCAN": 2.24}], "agreement": {"margin": 0.05, "all methods": {"on_each_member's_sign": {"agree": 2, "disagree": 0}, "on_each_pair's_order": {"agree": 1, "disagree": 0}}, "HISS against HSE06": {"on_each_member's_sign": {"agree": 2, "disagree": 0}, "on_each_pair's_order": {"agree": 1, "disagree": 0}, "mean_difference": 0.145, "mean_absolute_difference_as_percent_of_the_mean_size": 9.0, "mean_absolute_difference_in_changes_between_members_as_percent_of_their_mean_size": 5.3}, "r²SCAN against HSE06": {"on_each_member's_sign": {"agree": 2, "disagree": 0}, "on_each_pair's_order": {"agree": 1, "disagree": 0}, "mean_difference": -0.11, "mean_absolute_difference_as_percent_of_the_mean_size": 6.8, "mean_absolute_difference_in_changes_between_members_as_percent_of_their_mean_size": 5.0}}}]}